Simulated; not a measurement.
{"material": "amorphous SiO₂/largely crystalline HfO₂ with an oxide layer of 75% Y and 25% Mg", "family": "dipole layers between amorphous silica and largely crystalline hafnia", "design": {"dopant": "Mg", "codopant": "Y", "share": 75}, "added_cations_1e14_per_cm2": {"Mg": 1.81, "Y": 5.44}, "method": "Learned potentials made this structure. NEP89 quenched the two films, and PET-MAD relaxed them, and then, with every mass set to 25 u, melted the middle of the stack at 5000 K, held it at 3200 K for 4.5 ps, cooled it to 1400 K in 9 ps and then to 100 K, and relaxed it. r²SCAN at 500 eV (PAW, Γ point, dipole correction) then relaxed it for up to 12 steps, towards 0.12 eV/Å. Atoms tagged 0 stayed where the potentials put them, and those tagged 2 moved as one body. The undoped stacks' and crystalline oxides' values were calculated beforehand in the DFT code, with the same PAW files. A threshold shift is the vacuum step of a blank, which is the same stack with a layer of HfO₂, less this stack's.", "check_against_measurements": "This method missed its check: for six elements, differences between mean shifts were 0.32 V off, where 0.25 was allowed and predicting no change gives 0.44. That supports a large change's direction, and not its size. The other quantities are unchecked. Measured with Y alone, in other stacks: −0.14 V for 0.1 nm of its oxide, and −0.22 V for 0.7 nm (Zheng et al., IEEE Transactions on Electron Devices, 2022).", "limits": "There is no silicon channel, gate metal or fixed charge, and the layer was put at the interface by hand. The potentials have no explicit long-range electrostatics. PET-MAD's energies favour large dipoles more than r²SCAN's do, so it probably exaggerates differences between layers. The slab's free faces can set its gap. The melt's height is fixed by an assumed volume for each oxide, which the added thickness mostly repeats.", "note": "This is one small glass. Its step scatters from glass to glass by 0.6 to 1.2 V, depending on the layer, so only the mean of many is a prediction. A state's shares are as the DFT code divides it among the atoms, and another division would give other shares.", "zero_of_the_shifts": "The blank only adds HfO₂ to HfO₂, which should shift nothing, yet its vacuum step lies 0.26 ± 0.05 V from that of the stack with no layer, for an unknown cause. So the zero of these shifts is unsure by about that much, and those from the blank were mostly more negative than the measured ones.", "threshold_shift_of_all_cells_V": {"mean": -0.417, "standard_error": 0.074, "cells": 127, "mean_from_the_stack_with_no_layer": -0.151}, "r2SCAN": {"vacuum_step_hafnia_less_silica_eV": -0.143, "slab_gap_eV": 4.132, "highest_filled_state_shares": {"Si": 0.04, "O": 0.95, "Hf": 0.0, "Mg": 0.0, "Y": 0.01}, "lowest_empty_state_shares": {"Si": 0.05, "O": 0.46, "Hf": 0.43, "Mg": 0.02, "Y": 0.03}, "threshold_shift_V": -1.385, "largest_force_left_eV_per_angstrom": 0.105, "dopants": {"Mg": {"effective_coordination_number": 4.01, "oxygen_bond_angstrom": 2.047, "share_of_its_oxygens_on_Si": 0.67, "share_of_its_oxygens_on_Hf": 0.44}, "Y": {"effective_coordination_number": 5.33, "oxygen_bond_angstrom": 2.245, "share_of_its_oxygens_on_Si": 0.6, "share_of_its_oxygens_on_Hf": 0.56}}, "Si_O_Si_bridges": 38, "oxygens_on_one_Si": 19, "O_O_bonds": 0}, "structure_from_the_learned_potentials": {"cell_angstrom": [10.5, 10.5, 29.0], "elements": "Si O O O O O O O O O Si O Si O O Si Si Si O O O O Si O O O O O Si O O Si O O O Si Si O O O O O O O O Si O Si O O Si Si Si O Si Si Si Si O O Si O O Si O O O Si O O Si O O O Hf Hf Hf O O Hf Hf O O O O Hf O O O Hf O O Hf O O O Hf O O Hf Hf Hf O Hf O O O O Hf O Hf O O O Hf Hf O O O O Hf O Hf O Hf O O O O Hf O O O O O O O Hf O O O O Hf Hf O Mg O Y O O Y Y O O Mg O Y O O Y Y O O", "tags": "1011111110001011000010010010010011111100010010001011111110001100110001112112111111112222111212121212212112212222211121222121221212221121112112221111111111111111111", "positions_angstrom": [[7.642, 4.893, 14.581], [1.604, 3.578, 8.608], [9.001, 1.62, 9.592], [0.736, 2.332, 10.652], [9.042, 3.111, 11.821], [8.057, 9.727, 9.856], [7.067, 0.658, 12.028], [4.38, 1.616, 10.162], [5.577, 9.706, 10.42], [5.848, 6.997, 8.971], [1.526, 3.075, 7.075], [8.261, 9.441, 5.344], [9.749, 1.859, 11.043], [1.726, 1.472, 7.01], [0.6, 7.336, 9.192], [1.35, 6.527, 13.824], [8.939, 3.014, 5.99], [4.393, 4.19, 7.017], [9.164, 0.213, 7.467], [5.529, 4.785, 5.959], [2.866, 1.296, 12.35], [5.599, 0.946, 6.172], [9.341, 0.075, 5.849], [9.86, 6.873, 11.697], [7.541, 5.536, 7.528], [2.897, 3.779, 6.411], [2.078, 7.881, 18.455], [0.413, 10.182, 5.587], [8.28, 0.438, 8.787], [2.144, 6.96, 12.494], [4.138, 5.215, 8.25], [7.196, 8.347, 5.976], [0.643, 5.086, 13.652], [7.046, 8.497, 12.114], [3.197, 7.566, 8.281], [9.065, 10.162, 18.414], [1.886, 8.3, 8.936], [4.101, 2.756, 15.162], [1.435, 9.415, 7.827], [3.192, 10.084, 5.939], [8.231, 4.339, 5.287], [9.785, 0.636, 12.088], [5.116, 2.912, 7.713], [6.744, 0.899, 8.502], [8.599, 6.588, 9.514], [7.1, 5.345, 5.969], [7.702, 2.66, 7.014], [7.386, 6.855, 8.472], [2.387, 8.762, 10.428], [7.171, 6.848, 5.288], [1.385, 3.71, 10.183], [4.278, 6.603, 9.045], [3.688, 2.38, 11.533], [0.356, 4.986, 10.38], [5.016, 0.328, 9.503], [10.111, 6.484, 10.172], [7.042, 9.823, 11.192], [1.708, 10.411, 6.571], [7.702, 8.119, 7.506], [9.097, 1.572, 5.198], [5.358, 3.024, 14.105], [2.306, 4.207, 17.559], [4.488, 10.1, 8.168], [6.295, 1.896, 7.311], [3.879, 6.626, 10.607], [4.8, 7.671, 18.025], [5.653, 8.899, 5.994], [4.717, 10.113, 6.559], [10.487, 3.394, 6.501], [2.847, 3.661, 10.929], [3.15, 7.778, 11.533], [8.11, 6.08, 13.592], [4.738, 5.96, 23.802], [1.014, 5.927, 20.147], [5.608, 8.644, 13.84], [6.177, 9.463, 22.275], [0.312, 0.914, 16.429], [6.469, 1.929, 14.504], [3.879, 3.022, 19.313], [5.63, 0.568, 19.306], [3.671, 7.79, 19.576], [3.725, 5.788, 19.787], [3.759, 10.206, 19.552], [5.192, 1.283, 17.492], [2.297, 5.962, 23.75], [0.927, 2.462, 22.27], [9.989, 9.461, 23.801], [5.062, 0.712, 21.984], [7.555, 5.407, 16.125], [8.762, 5.49, 17.813], [10.096, 9.475, 17.321], [10.311, 7.712, 21.987], [5.708, 6.388, 16.781], [5.063, 7.71, 21.988], [8.997, 6.44, 19.636], [10.313, 4.212, 21.986], [0.188, 7.613, 19.36], [2.297, 2.462, 23.743], [6.261, 6.041, 20.169], [8.843, 4.21, 23.378], [6.18, 2.461, 22.28], [3.691, 2.746, 17.258], [9.989, 5.961, 23.801], [7.371, 7.686, 19.684], [2.219, 1.3, 17.722], [5.062, 4.21, 21.987], [2.338, 0.709, 21.788], [9.899, 1.071, 18.561], [0.928, 5.962, 22.275], [2.297, 9.465, 23.748], [3.59, 4.209, 23.376], [7.548, 2.464, 23.757], [7.59, 4.207, 21.794], [10.39, 6.741, 17.484], [2.302, 4.401, 19.602], [5.798, 4.188, 19.447], [7.59, 0.717, 21.794], [7.741, 4.027, 18.843], [7.589, 7.711, 21.794], [4.738, 9.46, 23.799], [3.591, 0.71, 23.373], [6.188, 2.291, 20.146], [6.177, 5.96, 22.277], [5.281, 7.152, 15.068], [3.592, 7.71, 23.377], [7.547, 9.465, 23.748], [6.139, 9.266, 20.145], [2.34, 4.213, 21.789], [1.005, 9.515, 20.129], [8.842, 7.711, 23.377], [9.991, 2.46, 23.798], [10.311, 0.711, 21.983], [9.035, 0.986, 15.583], [4.804, 10.144, 14.844], [4.738, 2.459, 23.802], [10.013, 3.949, 17.474], [1.083, 2.59, 20.086], [1.972, 0.685, 19.635], [7.548, 5.962, 23.75], [7.327, 7.152, 17.754], [1.333, 2.289, 15.363], [2.34, 7.711, 21.793], [0.927, 9.462, 22.274], [8.843, 0.711, 23.378], [6.086, 4.46, 14.278], [9.514, 2.911, 19.091], [4.117, 8.6, 12.492], [6.755, 0.33, 15.958], [2.142, 6.317, 15.261], [4.838, 2.948, 12.554], [8.46, 1.721, 13.492], [0.873, 4.349, 15.788], [1.476, 10.109, 15.477], [7.485, 0.017, 18.113], [9.533, 4.867, 12.583], [7.413, 9.178, 14.667], [2.936, 0.823, 14.386], [9.008, 9.02, 19.578], [0.312, 7.718, 14.293], [1.246, 8.089, 16.319], [8.892, 8.077, 13.299], [8.79, 3.784, 14.42], [5.18, 4.513, 17.521]]}, "structure_after_r2SCAN": {"cell_angstrom": [10.5, 10.5, 29.0], "elements": "Si O O O O O O O O O Si O Si O O Si Si Si O O O O Si O O O O O Si O O Si O O O Si Si O O O O O O O O Si O Si O O Si Si Si O Si Si Si Si O O Si O O Si O O O Si O O Si O O O Hf Hf Hf O O Hf Hf O O O O Hf O O O Hf O O Hf O O O Hf O O Hf Hf Hf O Hf O O O O Hf O Hf O O O Hf Hf O O O O Hf O Hf O Hf O O O O Hf O O O O O O O Hf O O O O Hf Hf O Mg O Y O O Y Y O O Mg O Y O O Y Y O O", "tags": "1011111110001011000010010010010011111100010010001011111110001100110001112112111111112222111212121212212112212222211121222121221212221121112112221111111111111111111", "positions_angstrom": [[7.565, 4.896, 14.498], [1.604, 3.578, 8.608], [9.009, 1.62, 9.565], [0.738, 2.32, 10.632], [9.023, 3.095, 11.758], [8.043, 9.719, 9.84], [7.041, 0.636, 12.0], [4.385, 1.629, 10.127], [5.549, 9.693, 10.411], [5.848, 6.997, 8.971], [1.526, 3.075, 7.075], [8.261, 9.441, 5.344], [9.751, 1.847, 11.015], [1.726, 1.472, 7.01], [0.6, 7.317, 9.168], [1.32, 6.48, 13.757], [8.939, 3.014, 5.99], [4.393, 4.19, 7.017], [9.164, 0.213, 7.467], [5.529, 4.785, 5.959], [2.851, 1.275, 12.281], [5.599, 0.946, 6.172], [9.341, 0.075, 5.849], [9.851, 6.873, 11.673], [7.541, 5.536, 7.528], [2.897, 3.779, 6.411], [2.076, 7.821, 18.361], [0.413, 10.182, 5.587], [8.28, 0.438, 8.787], [2.109, 6.92, 12.428], [4.138, 5.215, 8.25], [7.196, 8.347, 5.976], [0.607, 5.044, 13.593], [7.023, 8.474, 12.072], [3.195, 7.568, 8.266], [9.056, 10.103, 18.331], [1.879, 8.291, 8.924], [4.054, 2.731, 15.102], [1.435, 9.415, 7.827], [3.192, 10.084, 5.939], [8.231, 4.339, 5.287], [9.77, 0.618, 12.047], [5.116, 2.912, 7.713], [6.744, 0.899, 8.502], [8.598, 6.577, 9.504], [7.1, 5.345, 5.969], [7.702, 2.66, 7.014], [7.386, 6.855, 8.472], [2.362, 8.759, 10.415], [7.171, 6.848, 5.288], [1.376, 3.706, 10.179], [4.278, 6.608, 9.033], [3.676, 2.373, 11.496], [0.342, 4.976, 10.356], [5.015, 0.329, 9.497], [10.11, 6.474, 10.156], [7.018, 9.802, 11.166], [1.708, 10.411, 6.571], [7.702, 8.119, 7.506], [9.097, 1.572, 5.198], [5.314, 3.016, 14.064], [2.309, 4.154, 17.483], [4.488, 10.1, 8.168], [6.295, 1.896, 7.311], [3.878, 6.636, 10.591], [4.813, 7.608, 17.986], [5.653, 8.899, 5.994], [4.717, 10.113, 6.559], [10.487, 3.394, 6.501], [2.836, 3.665, 10.917], [3.125, 7.771, 11.513], [8.028, 6.094, 13.525], [4.75, 5.898, 23.712], [1.009, 5.872, 20.054], [5.591, 8.644, 13.807], [6.189, 9.402, 22.185], [0.294, 0.882, 16.358], [6.442, 1.942, 14.462], [3.865, 2.963, 19.248], [5.631, 0.509, 19.247], [3.652, 7.729, 19.511], [3.716, 5.73, 19.719], [3.755, 10.16, 19.46], [5.194, 1.242, 17.44], [2.308, 5.9, 23.661], [0.938, 2.401, 22.18], [10.0, 9.4, 23.712], [5.074, 0.651, 21.894], [7.528, 5.368, 16.051], [8.758, 5.445, 17.716], [10.078, 9.424, 17.232], [10.323, 7.651, 21.897], [5.694, 6.336, 16.716], [5.075, 7.65, 21.898], [8.993, 6.386, 19.531], [10.324, 4.151, 21.896], [0.18, 7.555, 19.261], [2.308, 2.401, 23.653], [6.264, 5.983, 20.083], [8.854, 4.149, 23.289], [6.191, 2.4, 22.19], [3.697, 2.689, 17.211], [10.0, 5.9, 23.712], [7.358, 7.628, 19.589], [2.202, 1.253, 17.633], [5.074, 4.149, 21.898], [2.35, 0.648, 21.698], [9.885, 1.015, 18.478], [0.939, 5.901, 22.186], [2.308, 9.404, 23.658], [3.602, 4.148, 23.286], [7.559, 2.403, 23.668], [7.602, 4.146, 21.705], [10.392, 6.675, 17.374], [2.293, 4.346, 19.525], [5.799, 4.135, 19.373], [7.602, 0.656, 21.705], [7.725, 3.984, 18.736], [7.601, 7.65, 21.704], [4.749, 9.4, 23.709], [3.602, 0.649, 23.283], [6.188, 2.238, 20.064], [6.188, 5.899, 22.188], [5.274, 7.156, 15.024], [3.603, 7.649, 23.287], [7.559, 9.404, 23.658], [6.134, 9.206, 20.065], [2.352, 4.152, 21.699], [1.014, 9.455, 20.036], [8.853, 7.65, 23.288], [10.002, 2.399, 23.709], [10.323, 0.65, 21.894], [9.007, 0.964, 15.517], [4.792, 10.139, 14.805], [4.749, 2.398, 23.712], [10.002, 3.887, 17.378], [1.08, 2.536, 19.998], [1.97, 0.627, 19.552], [7.559, 5.901, 23.66], [7.324, 7.108, 17.662], [1.278, 2.244, 15.266], [2.351, 7.65, 21.703], [0.939, 9.4, 22.184], [8.854, 0.65, 23.288], [5.996, 4.477, 14.24], [9.494, 2.859, 18.999], [4.069, 8.599, 12.484], [6.741, 0.335, 15.913], [2.136, 6.283, 15.176], [4.828, 2.936, 12.508], [8.43, 1.707, 13.451], [0.9, 4.314, 15.74], [1.446, 10.068, 15.396], [7.476, -0.037, 18.048], [9.478, 4.849, 12.549], [7.397, 9.178, 14.612], [2.906, 0.777, 14.316], [9.005, 8.959, 19.491], [0.283, 7.668, 14.228], [1.242, 8.05, 16.24], [8.869, 8.076, 13.273], [8.696, 3.782, 14.294], [5.169, 4.463, 17.457]]}, "run_times": ["melt and quench of 2 cells with the learned potential PET-MAD, 64 runs (163 atoms): 2,088 to 6,359 s each on 4 vCPUs (AMD EPYC, Intel Xeon).", "r²SCAN relaxation, 127 runs (163 atoms): 118 to 863 s each on 16 vCPUs (AMD EPYC, Intel Xeon).", "HSE06 single point, 4 runs (163 atoms): 732 to 803 s each on 16 vCPUs (AMD EPYC, Intel Xeon)."]}